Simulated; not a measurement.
{"formula": "NbS2ICl", "space_group": "P-1", "property": "effective masses", "method": {"name": "r²SCAN+rVV10 without spin–orbit coupling or phonons, as the bare bands' conductivity masses, averaged over each edge's carriers at 300 K", "program": "The DFT code and BoltzTraP2 26.3.1", "known_error": "We have no test on bands as narrow as its holes', whose masses depend strongly on the functional, and whose real carriers often hop as small polarons, while in our tests the electrons' masses of 12 semiconductors were 8% off HSE06's."}, "notes": ["A carrier's mass is the harmonic mean over directions.", "The distance to the next band is the least at one k-point, among the states within 0.1 eV of the edge.", "Spin–orbit coupling on its heavy atoms can change the masses markedly.", "Coordinates of k are in the reciprocal axes of the conventional cell.", "The remaining notes are on the crystal's structure and ground state.", "The gap in r²SCAN+rVV10 is typically 20 to 30% too narrow, by our tests."], "values": {"electron_mass_mₑ": 1.3, "electron_masses_by_direction_mₑ": {"at 12° from [1−10]": 0.66, "at 10° from [110]": 1.9, "at 10° from c": 3.4}, "electron_mass_within_layers_mₑ": 0.99, "electron_density_of_states_mass_mₑ": 1.6, "effective_density_of_conduction_states_at_300_K_per_cm3": 5.1e+19, "conduction_bottom_at": "zone-boundary point k = (0.5, 0.5, 0)", "distance_to_the_next_conduction_band_eV": 0.57, "hole_mass_mₑ": 3.7, "hole_masses_by_direction_mₑ": {"at 20° from b": 2.5, "at 9° from [1−11]": 3.4, "at 25° from [1−1−1]": 8.7}, "hole_mass_within_layers_mₑ": 3.3, "hole_density_of_states_mass_mₑ": 5.7, "effective_density_of_valence_states_at_300_K_per_cm3": 3.4e+20, "valence_top_at": "zone-boundary point k = (0, 0.5, 0)", "distance_to_the_next_valence_band_eV": 0.54}, "structure": {"cell": {"a": 6.456, "b": 6.808, "c": 7.129, "alpha": 87.34, "beta": 68.91, "gamma": 60.71}, "sites": [["Nb", "2i", 0.1377, 0.1127, 0.4998], ["S", "2i", 0.1203, 0.9735, 0.1912], ["S", "2i", 0.2093, 0.7487, 0.6296], ["I", "2i", 0.2394, 0.4377, 0.2389], ["Cl", "2i", 0.3791, 0.1404, 0.7154]], "relaxed_in": "r²SCAN+rVV10", "starting_structure": "a calculated one, made by putting other elements into a structure from the Materials Project or the Crystallography Open Database and relaxing it with the learned potential PET-OMat"}, "ground_state": {"method": "r²SCAN+rVV10", "program": "dft", "energy_above_hull_meV_per_atom": 6, "magnetic_order": "none"}, "run_times": {"this_property": ["r²SCAN+rVV10 single point with band energies, 5 runs (10 atoms, 48 k-points): from 8 s (bands at 266 k-points) to 12 s (bands at 320 k-points) on 16 vCPUs (AMD EPYC), summing to 49 s.", "BoltzTraP2, band interpolation and Boltzmann transport (10 atoms, 2 bands, 627 irreducible k-points): 8 s on 4 vCPUs (AMD EPYC).", "Together these used 14 vCPU-minutes."]}}